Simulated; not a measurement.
{"formula": "Ba3Fe2RhO9", "space_group": "P-3m1", "property": "effective masses", "method": {"name": "r²SCAN+U without spin–orbit coupling or phonons, as the bare bands' conductivity masses, averaged over each edge's carriers at 300 K", "program": "The DFT code and BoltzTraP2 26.3.1"}, "notes": ["A carrier's mass is the harmonic mean over directions.", "The distance to the next band is the least at one k-point, among the states within 0.1 eV of the edge.", "The moments are held in their order, which a real crystal may have lost at 300 K. Another order, even of nearly the same energy, can halve or double a heavy mass.", "These masses can depend strongly on the U, and with the same U two codes differed by a quarter in one of our tests. Real carriers in such a crystal may hop as small polarons, which are left out.", "The remaining notes are on the crystal's structure and ground state.", "r²SCAN+U can choose the wrong magnetic order, or give one to a crystal that really has none."], "caution": "Some of these results are doubtful; see the notes after them.", "structure": {"cell": {"a": 5.693, "c": 6.982}, "sites": [["Ba", "1a", 0, 0, 0], ["Ba", "2d", "1/3", "2/3", 0.3359], ["Fe", "2d", "1/3", "2/3", 0.8543], ["Rh", "1b", 0, 0, 0.5], ["O", "3e", 0.5, 0, 0], ["O", "6i", 0.1618, 0.8382, 0.6605]], "relaxed_in": "r²SCAN+U (U = 2.5 eV on Fe)", "starting_structure": "a calculated one from the Alexandria database"}, "values": {"electron_mass_mₑ": 1.7, "electron_masses_by_direction_mₑ": {"in the ab plane": 1.2, "along c": 26}, "electron_density_of_states_mass_mₑ": 4.6, "effective_density_of_conduction_states_at_300_K_per_cm3": 2.4e+20, "distance_to_the_next_conduction_band_of_its_spin_eV": 0.29, "hole_mass_mₑ": 4.1, "hole_masses_by_direction_mₑ": {"in the ab plane": 3.0, "along c": 20}, "hole_density_of_states_mass_mₑ": 6.9, "effective_density_of_valence_states_at_300_K_per_cm3": 4.6e+20, "distance_to_the_next_valence_band_of_its_spin_eV": 0.0}, "ground_state": {"method": "r²SCAN+U", "program": "dft", "energy_above_hull_meV_per_atom": 15, "magnetic_order": "antiferromagnetic"}, "notes_on_the_results": {"notes": ["The gap of these bands, 0.45 eV, is well under HSE06's, 1.07, but HSE06 can overstate the gaps of such compounds, so either may be the nearer.", "The real crystal may be a metal, without these band edges.", "The magnetic cell is twice as large as the crystal's primitive cell. That folds the bands, so the next band can be the same one, brought from another wavevector.", "The remaining notes are on the crystal's structure and ground state.", "The crystal lies 15 meV per atom above another structure of this formula, one built by analogy with a form of Ba₃Fe₂TiO₉, in space group P6_3mc.", "The crystal has moments on Rh, which has no U, and in our tests on such compounds the gap in r²SCAN+U was typically a third of HSE06's.", "The ground state leaves out spin–orbit coupling, which is strong on Rh, and can change or remove the moments, and with them the order and any gap."], "on_the_method": {"known_error": "We have no test on magnets or on bands as narrow as its holes', whose masses depend strongly on the functional and the U, and whose real carriers often hop as small polarons."}}, "run_times": {"this_property": ["r²SCAN+U single point with band energies, 6 runs (30 atoms, 144 k-points, spin-polarised): from 20 s (bands at 19 k-points) to 2.8 min (bands at 320 k-points) on 16 vCPUs, summing to 9.4 min.", "BoltzTraP2, band interpolation and Boltzmann transport (30 atoms, 28 bands, 526 irreducible k-points): 15 s on 4 vCPUs (AMD EPYC).", "Together these used 2.5 vCPU-hours."]}}